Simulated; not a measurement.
{"formula": "Sc4BiS2", "space_group": "Cmcm", "property": "plasma frequency and Fermi velocity", "method": {"name": "r²SCAN", "program": "The DFT code and BoltzTraP2 26.3.1", "known_error": "In our tests on 28 metals, its plasma frequencies missed the measured ones by 13% in the median and were mostly too high, most of all in the magnets Fe and FeSn, at 1.7 and 2.6 times the measured."}, "notes": ["BoltzTraP2 interpolated the bands from 339 irreducible k-points. The sums over the Fermi surface are at 300 K, without spin–orbit coupling. The plasma frequency is Drude's, unscreened. All electrons are taken to have one mean free path λ, which isn't calculated. Correlations that make electrons heavier are left out."], "structure": {"cell": {"a": 3.846, "b": 12.199, "c": 12.442}, "sites": [["Sc", "4a", 0, 0, 0], ["Sc", "4c", 0, 0.425, 0.25], ["Sc", "8f", 0, 0.2599, 0.6144], ["Bi", "4c", 0, 0.1077, 0.25], ["S", "8f", 0, 0.3678, 0.0572]], "relaxed_in": "r²SCAN", "starting_structure": "a calculated one from the Alexandria database"}, "values": {"plasma_frequency_eV": 2.1, "rms_fermi_velocity_1e5_m_per_s": 3.09, "resistivity_times_mean_free_path_1e-16_ohm_m2": 35.6, "lowest_plasma_frequency_eV": 1.77, "highest_plasma_frequency_eV": 2.42, "resistivity_times_mean_free_path_along_best_axis_1e-16_ohm_m2": 27.3, "resistivity_times_mean_free_path_along_worst_axis_1e-16_ohm_m2": 51.8}, "ground_state": {"method": "r²SCAN", "program": "dft", "energy_above_hull_meV_per_atom": 9, "magnetic_order": "none"}, "notes_on_the_results": {"notes": ["The plasma frequency is 2.42 eV along a, 2.07 along b and 1.77 along c, with a root mean square of 2.10. On their own k-mesh, these sums have 0.37 states per eV and atom at the Fermi level.", "The resistivity times λ is 27.3 × 10⁻¹⁶ Ω m² along a, 35.3 along b and 51.8 along c, with a harmonic mean of 35.6."]}, "run_times": {"this_property": ["r²SCAN single point with band energies, 5 runs (14 atoms, 180 k-points): from 10 s (bands at 66 k-points) to 32 s (bands at 339 k-points) on 16 vCPUs (AMD EPYC), summing to 1.7 min.", "BoltzTraP2, band interpolation and Boltzmann transport, 3 runs (14 atoms, 7 bands): from 3 s (66 irreducible k-points) to 4 s (339 irreducible k-points) on 4 vCPUs (AMD EPYC), summing to 10 s.", "Together these used 28 vCPU-minutes."]}}